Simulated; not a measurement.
{"formula": "BaAs2O6", "space_group": "C2/c", "property": "band gap", "method": {"name": "HSE06, without phonons or spin–orbit coupling, but for the values that name the coupling", "program": "dft"}, "notes": ["The remaining notes are on the crystal's structure and ground state.", "A real form can lie above another if it is made at high pressure or temperature. DFT can also misrank two forms, as r²SCAN puts rutile above anatase, and hcp Co above bcc."], "structure": {"cell": {"a": 7.357, "b": 17.849, "c": 4.991, "beta": 128.47}, "sites": [["Ba", "4e", 0, 0.1442, 0.25], ["As", "4e", 0, 0.5344, 0.25], ["As", "4e", 0, 0.6878, 0.25], ["O", "8f", 0.1444, 0.2678, 0.6461], ["O", "8f", 0.1776, 0.4695, 0.606], ["O", "8f", 0.1834, 0.3844, 0.0375]], "relaxed_in": "r²SCAN", "starting_structure": "a calculated one from the Materials Project"}, "values": {"band_gap_eV": 5.0, "gap_type": "direct", "valence_top_at": "Γ", "conduction_bottom_at": "Γ", "least_direct_gap_eV": 5.0, "band_gap_with_spin_orbit_eV": 5.0}, "ground_state": {"method": "r²SCAN", "program": "dft", "energy_above_hull_meV_per_atom": 10, "band_gap_eV": 3.85, "magnetic_order": "none"}, "notes_on_the_results": {"notes": ["Spin–orbit coupling doesn't change the gap in r²SCAN on this structure, and so is taken not to change HSE06's.", "The remaining notes are on the crystal's structure and ground state.", "The crystal lies 10 meV per atom above another structure of this formula, one built by analogy with a form of SrAs₂O₆, in space group P6_3/mcm."], "on_the_method": {"known_error": "In our tests on crystals other than halides to which it gave 4 to 6 eV, HSE06 missed 14 measured band gaps by 0.4 eV on average, nearly always too narrow, and 28 edges of absorption by as much, either way."}}, "run_times": {"this_property": ["HSE06 single point (18 atoms, 24 k-points): 38 s on 16 vCPUs (Intel Xeon).", "r²SCAN+SOC single point with band energies (18 atoms, 36 k-points, with a search for the band edges): 7.9 min on 16 vCPUs (Intel Xeon).", "Together these used 2.3 vCPU-hours.", "Of these, the runs added for a study of the band edges with spin–orbit coupling used 2.1 vCPU-hours."]}}